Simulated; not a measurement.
{"subject": "a clean grain boundary", "material": "Hf (hcp)", "boundary": "(11-21)[1-100] symmetric tilt boundary", "method": "Plane-wave PAW DFT in our DFT code, at 0 K, without vibrations or spin–orbit coupling. The cell is a periodic bicrystal of 36 atoms, with two equivalent boundaries about 14 Å apart. r²SCAN relaxed its atoms (to 0.01 eV/Å, from a shaken start in place of the program's test for saddles) and its third vector, with the other two held at r²SCAN's bulk lattice. The boundary's energy is the bicrystal's excess over the perfect crystal, on the same k-points in the plane. The work of separation is the energy to part one boundary into two faces in the same repeat, so it has no plastic work and no larger reconstruction. The faces are as the cut leaves them, and may keep part of the boundary. r²SCAN relaxed the faces on a coarser mesh, and their energy is on the bicrystal's. The values in PBEsol and RPBE are single points on r²SCAN's structures, scaled evenly to each method's own bulk volume. The bicrystal's mesh has 112 k-points, a Gaussian smearing of 0.15 eV is extrapolated to none, and the smooth cutoff's middle is 450 eV in r²SCAN, 450 eV in PBEsol and 450 eV in RPBE. The search for lower electronic states was on for these energies.", "search": "Potentials only proposed the structures. 2,375 trials, many with annealing, varied the grains' slide and the boundary's number of atoms, in repeats of up to 3 coincidence cells. Most ran on the learned potential NEP89, and the learned potential PET-MAD ranked the best. The first two searches, which were independent, ended on the same energy. r²SCAN relaxed 2 candidates, and this is the lowest that ended soundly, or the simplest within 0.003 J/m² plus 0.7% of it. The cut is the weakest that the potential found among 19 flat and wavy ones.", "lab_check": "This sort missed its lab check, of clean boundaries in metals. The median of three of our higher-energy boundaries stood for a polycrystal. The energies were measured hot, and ours are at 0 K. Works of separation are unchecked.", "our_tests": "These are of samples from all our crystals. Of 62 boundaries searched again, about three times as long and from other seeds, 4 fell by 3 to 5% in energy and no other by over 1%. In 30, grains 1.7 times as thick changed the energy by 1.3% on average (at most 6.5%), and the excess volume by 0.03 Å (10% of its mean). Relaxing 13 again, with no symmetry and the program's own tolerances and test for saddles, left 12 within 0.5%, while one grain of the other transformed. On six, VASP's r²SCAN was within 3% of our DFT code's in the work of separation, and in the energy within 4%, or 0.003 J/m² for a twin of 0.02.", "geometry": {"relation": "The upper grain is the lower one turned by 180° about the boundary's normal.", "disorientation_deg": 35, "lower_grain's_directions": {"x": "[1-100]", "y": "[11-2-6]"}, "r²SCAN_lattice_constants_A": [3.198, 3.198, 5.047], "in_series": ["symmetric tilt about [1-100], at 145° (the tilt angle, which is 0° on (0001))", "twins by 180° about the boundary's normal"]}, "boundary_energy_J_m2": {"r²SCAN": 0.418, "PBEsol": 0.362, "RPBE": 0.38}, "work_of_separation_J_m2": {"r²SCAN": 3.79, "PBEsol": 3.87, "RPBE": 3.23}, "agreement": "The methods agree on the sign of the boundary's energy, and span 13% of r²SCAN's value. The methods agree on the sign of the work of separation, and span 17% of r²SCAN's value.", "r²SCAN_plain_faces": {"about": "r²SCAN relaxed the perfect crystal's slab, 14 Å thick or more and in its smallest repeat, at the flat cut on this plane that the potential found weakest. Where the grains' planes differ, it's the mean of their two slabs. The work to those faces is the work of that cleaving less the boundary's energy.", "work_of_cleaving_the_perfect_crystal_J_m2": 4.21, "work_of_separation_to_those_faces_J_m2": 3.79}, "r²SCAN_form": {"about": "A bond joins atoms within 3.84 Å. An atom is disturbed if its nearest shells, of twelve or more atoms, lie, as a root mean square, over a tenth of the shortest bond from their places in either grain. A hole's radius is the distance from its middle to the nearest nucleus. Counts are for one boundary.", "excess_volume_A3_per_A2": -0.04, "repeat_in_coincidence_cells": 1, "repeat's_area_A2": 29.3, "the_boundary's_plane_is": "a glide plane", "disturbed_atoms_per_nm2": 13.6, "net_bonds_missing_per_nm2": -3.4, "bonds_cut_in_separation_per_nm2": 44.3, "shortest_distances_A": {"bicrystal": {"Hf–Hf": 2.97}, "bulk": {"Hf–Hf": 3.13}}, "roomiest_hole's_radius_A": {"bicrystal": 2.23, "bulk": 2.24}}, "r²SCAN_sites": {"about": "The 5 most disturbed of the boundary's unlike sites, and then the bulk's.", "columns": ["element", "height_over_the_boundary_A", "in_each_repeat", "bonds", "shortest_bond_A", "mean_bond_A", "voronoi_volume_A3"], "rows": [["Hf", 0.3, 2, 12, 2.97, 3.16, 22.0], ["Hf", 1.07, 2, 13, 2.97, 3.23, 22.5], ["Hf", 1.95, 2, 12, 3.01, 3.17, 22.3], ["Hf", 2.66, 2, 12, 3.08, 3.17, 22.4], ["Hf", 3.43, 2, 12, 3.1, 3.17, 22.4], ["Hf", "bulk", null, 12, 3.13, 3.16, 22.4]]}, "r²SCAN_structure": {"about": "The relaxed bicrystal, in Cartesian Å. One boundary lies at z = 13.69, and the other at about 0.", "cell": [[5.54, 0.0, 0.0], [2.77, 5.294, 0.0], [0.0, 0.0, 27.37]], "atoms": ["Hf 5.50 0.52 0.30", "Hf 6.82 3.33 1.07", "Hf 3.01 1.03 1.95", "Hf 3.89 3.99 2.66", "Hf 5.74 1.60 3.43", "Hf 6.71 4.44 4.19", "Hf 2.99 2.04 4.93", "Hf 3.93 4.92 5.69", "Hf 5.78 2.52 6.47", "Hf 3.92 0.13 7.22", "Hf 3.00 3.02 8.00", "Hf 1.16 0.60 8.75", "Hf 5.76 3.50 9.50", "Hf 3.96 1.05 10.26", "Hf 3.03 3.95 11.03", "Hf 1.14 1.61 11.73", "Hf 5.64 4.61 12.61", "Hf 4.20 2.13 13.38", "Hf 2.81 4.78 13.99", "Hf 1.49 1.96 14.76", "Hf 5.30 4.26 15.64", "Hf 4.42 1.30 16.34", "Hf 2.57 3.70 17.11", "Hf 1.60 0.85 17.87", "Hf 5.32 3.25 18.62", "Hf 4.38 0.37 19.37", "Hf 2.53 2.77 20.15", "Hf 4.39 5.17 20.90", "Hf 5.31 2.28 21.68", "Hf 7.15 4.69 22.44", "Hf 2.55 1.80 23.18", "Hf 4.35 4.25 23.94", "Hf 5.28 1.35 24.72", "Hf 7.17 3.68 25.42", "Hf 2.67 0.69 26.30", "Hf 4.11 3.17 27.07"]}, "run_times": ["search for the boundary's low forms, on the learned potential NEP89 (in LAMMPS) and the learned potential PET-MAD, 2 runs: 315 to 323 s each on 16 vCPUs (AMD EPYC).", "r²SCAN relaxation of the bulk, in our DFT code (2 atoms): 24 s on 16 vCPUs (AMD EPYC).", "r²SCAN relaxation of one form of the boundary, with single points of it and of the perfect crystal, in our DFT code, 2 runs (36 atoms): 166 to 360 s each on 16 vCPUs (AMD EPYC 9R45, Intel Xeon 6975P-C).", "r²SCAN single points of the bicrystal and the perfect crystal, in our DFT code (36 atoms): 1,116 s on 16 vCPUs (Intel Xeon).", "search for the weakest cut, on the learned potential PET-MAD (36 atoms): 35 s on 16 vCPUs (AMD EPYC).", "r²SCAN relaxation and single point of the cleaved cell, in our DFT code (36 atoms): 2,698 s on 16 vCPUs (Intel Xeon).", "PBEsol relaxation of the bulk, in our DFT code (2 atoms): 19 s on 16 vCPUs (AMD EPYC).", "PBEsol single points of the bicrystal and the perfect crystal, in our DFT code (36 atoms): 328 s on 16 vCPUs (Intel Xeon).", "PBEsol single point of the cleaved cell, in our DFT code (36 atoms): 500 s on 16 vCPUs (Intel Xeon).", "RPBE relaxation of the bulk, in our DFT code (2 atoms): 31 s on 16 vCPUs (Intel Xeon).", "RPBE single points of the bicrystal and the perfect crystal, in our DFT code (36 atoms): 347 s on 16 vCPUs (Intel Xeon).", "RPBE single point of the cleaved cell, in our DFT code (36 atoms): 337 s on 16 vCPUs (AMD EPYC).", "search for the perfect crystal's weakest flat cut, on the learned potential PET-MAD (20 atoms): 19 s on 8 vCPUs (Intel Xeon).", "r²SCAN relaxation and single point of the cleaved cell, in our DFT code (20 atoms): 1,794 s on 8 vCPUs (Intel Xeon)."]}